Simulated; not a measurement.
{"material": "amorphous Al₅₇Si₂₃K₂₀ oxide", "nominal_atomic_percent": {"Al": 23.6, "K": 8.28, "O": 58.59, "Si": 9.52}, "how_its_cells_were_made": "The learned potential PET-MAD-S 1.6 cooled 6 melts of about 100 atoms (starting temperature 3900 to 4300 K) at 85 to 95 K/ps, with its pressure corrected to DFT's, to 45% of their starting temperature, and then to 300 K in a few ps. VASP, in r²SCAN+rVV10 without spin, then relaxed each glass's atoms and volume at 0 K. Springs kept the hot anions from pairing. So fast a quench leaves more disorder than a real glass has, and the composition may really crystallise or unmix.", "cell": "Number 1 of 6. One cell's values scatter about the glass's.", "atoms_in_the_cell": {"Al": 24, "K": 8, "O": 60, "Si": 10}, "structure": {"method": "A learned potential's quench, last relaxed in r²SCAN+rVV10 by our DFT code.", "cubic_cell_side_angstrom": 11.413, "positions_angstrom": {"Al": [[3.13, 9.89, 1.48], [0.61, 8.33, 5.57], [1.15, 5.87, 10.62], [6.02, 3.4, 10.3], [9.11, 8.66, 4.84], [1.72, 11.02, 4.31], [6.34, 2.61, 7.49], [8.57, 3.44, 9.46], [5.91, 0.66, 4.75], [0.78, 5.2, 5.2], [10.12, 6.35, 6.69], [1.83, 5.6, 7.94], [7.25, 6.53, 5.57], [3.34, 1.32, 2.73], [2.31, 7.88, 3.75], [5.89, 11.26, 1.8], [2.49, 10.09, 7.37], [0.39, 5.21, 2.09], [10.18, 0.79, 9.87], [9.72, 1.83, 7.26], [7.35, 6.05, 8.58], [0.45, 8.2, 8.62], [11.19, 3.66, 8.96], [3.77, 3.79, 1.42]], "K": [[10.03, 8.94, 0.92], [3.13, 2.32, 7.27], [3.98, 0.93, 10.57], [7.66, 10.37, 7.25], [0.1, 2.05, 1.26], [5.96, 8.14, 3.12], [6.26, 3.74, 4.1], [4.13, 7.96, 9.58]], "O": [[10.91, 6.65, 10.79], [5.53, 6.22, 5.56], [4.82, 10.05, 1.27], [5.7, 4.14, 6.93], [11.12, 2.85, 7.48], [0.37, 5.59, 6.93], [0.29, 0.06, 5.13], [10.37, 7.96, 5.91], [5.01, 3.73, 0.21], [3.13, 8.19, 2.11], [7.43, 1.23, 4.12], [2.41, 6.93, 11.3], [0.99, 4.18, 3.45], [2.56, 11.05, 2.71], [5.46, 2.38, 9.0], [9.89, 0.46, 3.21], [3.45, 5.54, 7.39], [4.08, 9.31, 7.22], [9.51, 7.7, 3.4], [8.92, 0.3, 11.0], [8.32, 6.04, 7.0], [2.26, 10.89, 8.88], [3.69, 5.55, 1.76], [10.38, 7.27, 8.32], [8.33, 1.77, 1.69], [5.02, 0.83, 3.11], [1.35, 6.69, 2.43], [8.29, 6.96, 9.79], [5.75, 1.53, 6.24], [2.17, 1.68, 4.08], [10.09, 5.35, 2.35], [0.27, 9.38, 9.85], [7.13, 4.56, 9.47], [7.49, 10.75, 2.38], [10.38, 5.57, 4.95], [1.2, 9.24, 4.16], [9.8, 0.39, 8.25], [6.31, 0.72, 0.35], [5.54, 10.39, 5.13], [2.1, 3.99, 5.55], [7.63, 2.64, 10.76], [7.94, 5.73, 4.11], [2.89, 10.78, 5.71], [1.15, 8.96, 7.14], [3.76, 8.49, 4.62], [1.49, 6.87, 5.0], [1.61, 6.98, 8.99], [9.79, 4.87, 9.15], [1.27, 4.52, 9.3], [9.56, 1.5, 5.6], [3.69, 3.45, 3.29], [1.01, 4.71, 0.58], [2.26, 10.19, 0.01], [8.16, 2.64, 7.87], [5.77, 6.55, 8.12], [2.98, 2.17, 1.25], [7.56, 8.21, 5.4], [0.37, 0.46, 10.54], [10.16, 2.61, 9.99], [9.29, 10.32, 5.12]], "Si": [[4.22, 9.65, 5.62], [9.81, 6.47, 9.65], [7.81, 1.28, 0.21], [5.02, 5.6, 6.99], [2.27, 3.32, 4.1], [1.28, 10.59, 10.19], [9.45, 6.07, 3.64], [8.3, 0.67, 2.9], [2.68, 6.72, 1.43], [10.15, 0.24, 4.84]]}}, "density": {"method": "The volume that VASP's r²SCAN+rVV10 gave after the learned potential's quench.", "known_error": "It was 4% from the measured density (root mean square) in 45 oxide glasses and dense films.", "g_per_cm3": 2.46}, "thermal_conductivity": {"method": "Calculated by the harmonic theory of Allen and Feldman, in r²SCAN+rVV10 without spin, by our plane-wave PAW DFT code. That relaxed the cell's atoms again at its volume, to 0.003 eV/Å, and found its force constants by perturbation theory, at 500 eV and Γ. They were interpolated to 4×4×4 wavevectors, with the long-ranged forces of the Born charges. A mode's diffusivity sums its couplings to the others by the heat flux, and we gave that sum's delta function a Gaussian's standard deviation of 1.4 meV, which is four spacings of the lower half of the modes. The modes have Bose–Einstein statistics, and the structure is frozen at every temperature. Anharmonicity, the long free paths of sound waves, any electrons' heat and a film's interfaces are left out.", "known_error": "It usually reads low, and it failed its check on films. For about 55 bulk oxide glasses at room temperature, it gave a median 0.8 of the measured value, and 0.65 to 1.1 for eight in ten. About a quarter of those were measured as diffusivities, which we multiplied by our own heat capacities. For 19 oxide and nitride films the median was 0.8 too, but that range was 0.5 to 1.6, and it predicted the changes between one laboratory's films no better than assuming none. In–Zn and In–Ga–Zn oxides read 0.45 to 0.75, and no oxide of Hf or Zr could be checked. Other temperatures are nearly unchecked, and the cold values can be much lower still, as Si₃N₄'s was at 100 K.", "at_300_k_w_per_m_k": 0.797, "along_x_y_and_z_at_300_k_w_per_m_k": [0.801, 0.707, 0.882], "by_temperature_w_per_m_k": {"100 K": 0.393, "150 K": 0.546, "200 K": 0.656, "250 K": 0.737, "300 K": 0.797, "400 K": 0.876, "500 K": 0.923, "600 K": 0.953}}, "dielectric_response": {"method": "Perturbation theory in r²SCAN+rVV10 by our DFT code, on a shifted 2×2×2 mesh, with the ions' part from the harmonic modes at Γ. One soft mode can dominate that part in a cell.", "known_error": "These weren't themselves checked against measurements. In 356 oxide cells both constants were a median 2% above those of a method in VASP, whose static constant erred by about 25% against measured oxides. That one was 1.6 to 1.8 times too high for five of nine films with much La or Zr, and only 0.4 to 0.6 of the four highest measured constants, those of Nb₂O₅, SrTa₂O₆, LaLuO₃ and a bismuth borate.", "electronic_dielectric_constant": 2.32, "static_dielectric_constant": 8.15, "mean_born_charges_e": {"Al": 2.55, "K": 1.2, "O": -1.66, "Si": 2.91}}, "run_times": ["r²SCAN+rVV10 relaxation, perturbation theory with a field and Allen–Feldman sums in our DFT code (102 atoms): 445 s on 16 vCPUs (AMD EPYC)."]}